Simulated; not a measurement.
{"formula": "Rb2PbU3S8", "space_group": "R3m", "property": "refractive index and optical absorption", "method": {"name": "r²SCAN+rVV10 by independent particles, moved to HSE06's gap, without excitons, local fields, phonons or spin–orbit coupling", "program": "dft", "known_error": "We have no test on magnets, and in our tests on 54 other crystals with direct gaps over 1.2 eV, it missed the refractive index measured below the gap by 3% on average."}, "notes": ["Spin–orbit coupling, which is left out, splits a partly filled f shell, and may change the gap and this spectrum markedly.", "The onsets share the error of HSE06's gap. We have no test on such magnets, and in our tests on four magnetic dioxides of actinides HSE06 missed the measured gap by 0.3 eV on average.", "Coordinates of k are in the reciprocal axes of the conventional cell.", "The remaining notes are on the crystal's structure and ground state.", "A partly filled 5f shell has several states in r²SCAN, and a calculation can end in one that is up to 0.1 eV per atom above the lowest, with another gap and another ranking of the magnetic orders.", "The ground state's moments on uranium are the spins alone, without the orbital moments that spin–orbit coupling brings. The real moments on uranium, and their order, may be quite different, or they may vanish.", "r²SCAN puts the filled 5f levels of uranium too high and the empty ones too low, so the real gap may be much wider than r²SCAN's.", "The ground state's two gaps alone don't show whether spin–orbit coupling has inverted the bands.", "r²SCAN+rVV10 can choose the wrong magnetic order, or give one to a crystal that really has none."], "caution": "Some of these results are doubtful; see the notes after them.", "structure": {"cell": {"a": 8.153, "c": 23.546}, "sites": [["Rb", "3a", 0, 0, 0], ["Rb", "3a", 0, 0, 0.3614], ["Pb", "3a", 0, 0, 0.6098], ["U", "9b", 0.1686, 0.8314, 0.831], ["S", "3a", 0, 0, 0.2255], ["S", "3a", 0, 0, 0.7726], ["S", "9b", 0.152, 0.848, 0.1056], ["S", "9b", 0.1743, 0.8257, 0.5615]], "relaxed_in": "r²SCAN+rVV10", "starting_structure": "a calculated one from the Alexandria database"}, "values": {"refractive_index_at_long_wavelengths": 2.32, "electronic_permittivity": 5.4, "refractive_index_at_589_nm": 2.89, "refractive_index_at_589_nm_by_polarisation": {"across c": 3.21, "along c": 2.09}, "birefringence_at_long_wavelengths": 0.445, "birefringence_at_589_nm": 1.12, "abbe_number": null, "onset_of_direct_absorption_at_1_per_μm_eV": 2.3, "onset_above_band_gap_eV": 0.14, "onset_of_direct_absorption_at_10_per_μm_eV": 2.34, "direct_absorption_at_589_nm_per_μm": 0, "efficiency_of_an_ideal_solar_cell_0.5_μm_thick_by_direct_absorption_percent": 15.6}, "ground_state": {"method": "r²SCAN+rVV10", "program": "dft", "energy_above_hull_meV_per_atom": 90, "magnetic_order": "ferromagnetic", "kind_of_order_is_decided_in_this_method": false}, "notes_on_the_results": {"notes": ["Every transition is moved up by 1.77 eV, which makes the least direct gap 2.18 eV, as in HSE06. That is also its band gap, to within 0.02 eV.", "The transition across r²SCAN+rVV10's least direct gap, at a point near k = (0.33, 0.33, 0.29), is forbidden or nearly so: its Kane energy 2|p|²/m is under 0.01 eV. No transition at that point up to 3.0 eV higher has a mean Kane energy of 1 eV.", "Some polarisation reaches 1 per μm at 2.30 eV, and at 2.87 eV all of them do, a spread of 0.57 eV. By axis, it is first reached at 2.30 eV across c and 2.87 eV along c.", "Up to 9 eV, the mean ε₂, smoothed by 0.1 eV, has peaks of 9.8 at 2.4 eV, 0.57 at 3.5 eV and 6.1 at 6.3 eV.", "The mean index doesn't rise from 656 nm to 486, where it is 2.65 and 1.57, so it has no Abbe number.", "Sunlight (AM1.5G) offers 11.3 mA/cm² above the band gap of 2.16 eV, of which a film 500 nm thick on a mirror, with no reflection at its front, absorbs 9.2. With only the radiative loss of a perfect absorber with that gap, a film's efficiency would be 15.6%. That is as uncertain as the absorption near the edge.", "The shift exceeds the gap that it corrects, so the strength of the absorption near the edge is uncertain. Where that absorption is strong, the index is uncertain too, even at long wavelengths. In a magnet one shift for all transitions is crude, and those within an ion's own shell, which colour many such crystals, are missing. With Pb and uranium, spin–orbit coupling could lower the edge by anything from almost nothing to about 1.2 eV, and no value from this spectrum is corrected for that. If p, d or f levels of Pb and uranium form a band edge, spin–orbit coupling mixes them, which can brighten a weak or forbidden transition, though not one that parity forbids, and can shrink the spread between polarisations. r²SCAN+rVV10 misplaces the f levels of uranium, so the transitions from or to them are unreliable.", "The remaining notes are on the crystal's structure and ground state.", "The magnetic order is undecided, since the lowest states are too close to rank with confidence."]}, "run_times": {"this_property": ["HSE06 single point with band energies, 2 runs (14 atoms, 16 k-points, bands at 4 k-points, spin-polarised): 3.6 to 11 min each on 16 vCPUs.", "PBEsol+U single point, 2 runs (14 atoms, 9 k-points, spin-polarised): 25 s to 3.5 min each on 4 vCPUs (Intel Xeon).", "PBEsol+U search for the lowest filling of the orbitals (14 atoms, 9 k-points, spin-polarised, light settings): 7.6 min on 4 vCPUs (Intel Xeon).", "r²SCAN+rVV10 single point with independent-particle optics, 2 runs (14 atoms, 98 k-points, spin-polarised): 52 s (1 k-point for the optics, 55 empty bands) and 7.5 min (115 empty bands, k·p interpolation between the k-points) on 16 vCPUs.", "Together these used 6.9 vCPU-hours."]}}